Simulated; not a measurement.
{"formula": "Sr2BiInTe5", "space_group": "Cmc2_1", "property": "electric field gradients and quadrupole couplings", "method": {"name": "r²SCAN+rVV10", "program": "dft", "known_error": "In our tests on 74 crystals, 83 quadrupole couplings of various elements lay typically 10% from the measured ones, and within 25% four times in five, though small ones can be far off."}, "notes": ["The gradients are for atoms at rest. Vzz is the tensor's principal value of largest size. A coupling is the size of eQVzz/h, for the isotope's tabulated quadrupole moment Q (Stone, IAEA, INDC(NDS)-0833, 2021, and for Bi arXiv:2503.19488). A site's number counts its element's sites in the structure's order. The gradients are calculated with harder PAW data than usual, which can change the gradients at elements other than Bi by about a tenth.", "Spin–orbit coupling is left out, which can move the gradients at and beside Bi, In and Te. In our tests it moved some heavy elements' by next to nothing, and Bi's in Bi₂Se₃ by over half.", "The remaining notes are on the crystal's structure and ground state.", "Without spin–orbit coupling, the gap in r²SCAN+rVV10 of a compound of Pb, Bi or Po can be far wider than the real one, as it is in PbTe and Bi₂Te₃.", "With spin–orbit coupling a gap in r²SCAN+rVV10 is usually too narrow, so it needn't be nearer the real one than the gap without."], "caution": "Some of these results are doubtful; see the notes after them.", "structure": {"cell": {"a": 4.483, "b": 19.969, "c": 13.857}, "sites": [["Sr", "4a", 0, 0.1118, 0], ["Sr", "4a", 0, 0.1276, 0.3664], ["Bi", "4a", 0, 0.2144, 0.6586], ["In", "4a", 0, 0.439, 0.2404], ["Te", "4a", 0, 0.0469, 0.6203], ["Te", "4a", 0, 0.2812, 0.0058], ["Te", "4a", 0, 0.3081, 0.3231], ["Te", "4a", 0, 0.3619, 0.6806], ["Te", "4a", 0, 0.495, 0.9138]], "relaxed_in": "r²SCAN+rVV10", "starting_structure": "a calculated one from the Alexandria database"}, "values": {"sites": {"Sr1": {"Vzz_1e21_V_per_m2": -2.49, "asymmetry": 0.66, "isotope": "87Sr", "quadrupole_coupling_size_MHz": 18.4, "highest_NQR_line_MHz": 2.95}, "Sr2": {"Vzz_1e21_V_per_m2": -2.1, "asymmetry": 0.62, "isotope": "87Sr", "quadrupole_coupling_size_MHz": 15.5, "highest_NQR_line_MHz": 2.5}, "Bi": {"Vzz_1e21_V_per_m2": -11.9, "asymmetry": 0.29, "Vzz_axis": "along b (towards a neighbouring Te)", "isotope": "209Bi", "quadrupole_coupling_size_MHz": 122, "highest_NQR_line_MHz": 20.1}, "In": {"Vzz_1e21_V_per_m2": 6.96, "asymmetry": 0.87, "isotope": "115In", "quadrupole_coupling_size_MHz": 130, "highest_NQR_line_MHz": 20.3}, "Te1": {"Vzz_1e21_V_per_m2": -28.4, "asymmetry": 0.74}, "Te2": {"Vzz_1e21_V_per_m2": -31.2, "asymmetry": 0.19}, "Te3": {"Vzz_1e21_V_per_m2": 14.1, "asymmetry": 0.17}, "Te4": {"Vzz_1e21_V_per_m2": 36.2, "asymmetry": 0.25}, "Te5": {"Vzz_1e21_V_per_m2": 34.8, "asymmetry": 0.03}}}, "ground_state": {"method": "r²SCAN+rVV10", "program": "dft", "energy_above_hull_meV_per_atom": 13, "magnetic_order": "none"}, "notes_on_the_results": {"notes": ["By Löwdin's projections, Bi's p orbital along the axis of Vzz holds 0.84 electrons, and the two across it 0.83 each on average. These counts move charge from anions to cations, so they compare only between sites with like neighbours, and to about 0.03 electron. In our tests an imbalance of under 0.2 electron followed the gradient poorly.", "Where the asymmetry is near 1, Vzz's sign and axis say little."]}, "run_times": {"this_property": ["r²SCAN+rVV10 single point with electric field gradients (18 atoms, 81 k-points, 800 eV cutoff): 66 s on 16 vCPUs (AMD EPYC).", "r²SCAN+rVV10 single point (18 atoms, 81 k-points): 36 s on 16 vCPUs (AMD EPYC).", "Together these used 27 vCPU-minutes."]}}